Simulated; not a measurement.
{"formula": "HfNiRhAu", "space_group": "Pmmm", "property": "orbital make-up of the electronic states", "method": {"name": "r²SCAN, with Löwdin's projections of the states", "program": "our DFT code", "known_error": "In our tests on 61 crystals, our DFT code and VASP agreed within 0.05 eV on a centre and 1 point on a share nine times in ten, but another choice of orbitals often changes a share by 10 to 60% of itself, and typically moves a centre by 0.1 eV, or by 0.3 for an early metal's d and 0.7 for a metal's p."}, "notes": ["Our DFT code projects the states on free atoms' orbitals, made orthogonal by Löwdin's method, and our own script averages over energy, so counts and shares are approximate.", "A shell's centre is the mean energy of the middle 80% of its filled states, over all its element's atoms, and its marks are the means around their 10% and 90% points. Its count includes its share of the bonds, so a formally empty shell has one too.", "Energies are from the Fermi level, and states are counted down to −12 eV, or −17 for Hf 5d. A shell may have gaps between its marks, so its centre is a mean and needn't be a level. Weight in a distant band can pull a mark far out, and the centre too.", "Densities of states are of both spins, and are converged to about 5%, except beside narrow peaks and in dips. Those at the Fermi level are averaged over about 0.1 eV, so beside a steep edge they take in its tail.", "These states are calculated without spin–orbit coupling, which would split Au 5d and Hf 5d."], "caution": "Some of these results are doubtful; see the notes after them.", "structure": {"cell": {"a": 3.726, "b": 3.911, "c": 4.14}, "sites": [["Hf", "1a", 0, 0, 0], ["Ni", "1d", 0.5, 0, 0.5], ["Rh", "1f", 0.5, 0.5, 0], ["Au", "1g", 0, 0.5, 0.5]], "relaxed_in": "r²SCAN", "starting_structure": "a calculated one from the Alexandria database"}, "values": {"filled_shells": {"Hf 5d": {"electrons_per_atom": 3.0, "centre_eV": -4.0, "lower_mark_eV": -6.9, "upper_mark_eV": -1.7}, "Ni 3d": {"electrons_per_atom": 8.9, "centre_eV": -2.2, "lower_mark_eV": -3.8, "upper_mark_eV": -1.3}, "Rh 4d": {"electrons_per_atom": 8.4, "centre_eV": -3.33, "lower_mark_eV": -5.8, "upper_mark_eV": -1.6}, "Au 5d": {"electrons_per_atom": 9.5, "centre_eV": -6.12, "lower_mark_eV": -7.0, "upper_mark_eV": -3.5}}, "states_at_the_fermi_level_per_eV_per_atom": 0.14, "mean_states_per_eV_per_atom_in_ranges_from_the_fermi_level": {"−1.5 to 0 eV": 0.46, "−0.3 to 0 eV": 0.067, "0 to 0.3 eV": 0.28, "0 to 1.5 eV": 0.89}, "shares_at_the_fermi_level_percent": {"Ni 3d": 28, "Hf 5d": 20, "Rh 4d": 6, "Au 5d": 5, "the rest": 41}, "states_at_the_fermi_level_per_eV_per_atom_of_its_element": {"Hf 5d": 0.11, "Ni 3d": 0.16, "Rh 4d": 0.032, "Au 5d": 0.026}}, "ground_state": {"method": "r²SCAN", "program": "our DFT code", "energy_above_hull_meV_per_atom": 0, "magnetic_order": "none"}, "notes_on_the_results": {"notes": ["Within 1.5 eV of the Fermi level the density of states, per eV and atom and averaged over about 0.1 eV, is highest (1.49) at +0.65 eV. Within 1.5 eV of the Fermi level it is lowest (0.040) at −0.40 eV.", "The rest of the states lies in shells that aren't named, such as most elements' outer s, or in no orbital, as between the atoms. At the Fermi level it is so large that the named shells are a poor description. Most metals' empty p shells aren't projected on, so their neighbours' counts and shares take in part of that weight."]}, "run_times": {"this_property": ["Our DFT code, r²SCAN single point with density of states (4 atoms, 810 k-points, 4,896-point k-mesh for the density of states): 44 s on 4 vCPUs (AMD EPYC)."]}}